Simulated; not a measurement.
{"title": "SiHCl₃(g) → SiHCl₂* + Cl*, at the two atoms of one dimer (bare Si and bare As) on otherwise H-covered Si(001)-2×1", "sort": "dissociative adsorption", "process": "epitaxy on Si from the vapour, or its doping, pretreatment or contamination", "equation": "SiHCl₃(g) → SiHCl₂* + Cl*", "surface": "H-covered Si(001)-2×1: rows of dimers, eight to a cell. Each dangling bond bears H, except at the reacting site. The site is the two atoms of one dimer (Si and As), which are bare. What it costs to uncover a site isn't counted. In the equation, * marks a group on the surface.", "molecules": ["trichlorosilane"], "series": [{"series": "dissociative adsorption, as the site's atoms change (reaction: SiHCl₃(g) → SiHCl₂* + Cl*; crystal: Si; face: (001)-2×1; cover of the other sites: H; site: the two atoms of one dimer)", "what_changes": "the site's atoms", "here": "at the two atoms of one dimer (bare Si and bare As)"}, {"series": "dissociative adsorption, as the reaction changes (crystal: Si; face: (001)-2×1; cover of the other sites: H; at the two atoms of one dimer (bare Si and bare As))", "what_changes": "the reaction", "here": "SiHCl₃(g) → SiHCl₂* + Cl*"}], "method": {"slab": "The slab has 7 atomic layers, and was built at the bulk's r²SCAN+rVV10 lattice constants. Its lowest two layers are held, as is the underside's ending of H. The top's reconstruction and cover were chosen, and weren't tested against others. For this record DFT relaxed all but the 64 held atoms of the slab's 158 (Si₁₁₁AsH₄₆), in a periodic cell of 15.37 by 15.37 Å at 90° (2.36 nm²) that is 27.5 Å high.", "dft": "Plane-wave PAW DFT in our DFT code, with a cutoff of 510 eV (around which the plane waves fade out), the single k-point (0.25, 0.25), Gaussian smearing of 0.02 eV and a dipole correction. Each gas is one molecule in a box, at the same cutoff. Structures were converged on r²SCAN+rVV10's own forces, to 0.03 eV/Å unless a doubt says otherwise, by our optimiser, in which a learned potential only chooses the next point. Each energy is then a single point with a search for lower electronic states, magnetic ones included. The values in HSE06-D3(BJ), rev-vdW-DF2 and RPBE are such single points on r²SCAN+rVV10's structures, and not those methods' own minima or saddles. RPBE has no dispersion term, so can put a state that dispersion binds, as it does a large adsorbed molecule, far too high.", "search": "Paths were searched with the potential PET-MAD (PET-MAD-S 1.6, learned from r²SCAN without spin), with D3(BJ) added. From 2 choices of reacting atoms it relaxed 106 poses with the bonds half made, tried to climb from 17 of them to saddles, and drove the bonds from 10 other starts, and found 7 paths, repeats included. The choices were of these sorts: SiHCl₂ goes to the Si atom and Cl to the As atom; SiHCl₂ goes to the As atom and Cl to the Si atom. One of the lowest paths was then tried in DFT. Each saddle has a negative curvature in DFT, and was followed down on both sides. A lower path, or another reaction altogether, may exist. Any barrier between the gas and the path's start wasn't searched for in DFT.", "clusters": "A value “on a cluster” is the slab's in HSE06-D3(BJ), plus the named method's less HSE06-D3(BJ)'s on H13AsCl3Si9, which is cut from each structure around the reacting atoms, with H on its 12 cut bonds. A gas is its own cluster. Those runs are our DFT code's, all-electron and scalar-relativistic, with the functionals in x2c-TZVPPall with added diffuse functions, and with no counterpoise correction. Whatever the cluster leaves out, such as most of a molecule's binding by dispersion, stays the hybrid's. As a test of the cut, the change from r²SCAN+rVV10 to HSE06-D3(BJ) in the barrier differs by 0.01 eV between cluster and slab, or 2% of that value.", "zero_point_terms": "They are harmonic, from the vibrations of 11 atoms at and around the reacting bonds, with all the others held. Each is for r²SCAN+rVV10's own states, and needn't suit a method whose value is between others.", "warnings": "The optimiser's points go through the program's interface for dynamics, which can warn of a trajectory's energy whenever the search jumps to an unrelated structure. A real change of electronic state at a given structure shows against its single point, and is then listed as a doubt."}, "known_errors": ["This sort of step missed our check against measurements. Against 3 measured activation energies of hydrides' and HCl's sticking on Si(001) and Ge(001), with zero-point terms added and the lowest of our mechanisms for each, r²SCAN+rVV10 was off by 0.33 eV on average (98% of their mean size), and too low in each. On the same structures the error was 0.26 eV (77%) in HSE06-D3(BJ), 0.21 eV (62%) in rev-vdW-DF2, 0.19 eV (57%) in RPBE. An apparent activation energy of sticking is only a rough measure of the saddle's energy from the gas.", "In 94 random steps of this kind, a second search with two to four times the tries found a path more than 0.1 eV lower, or one with no barrier, in 6, where barriers averaged 1.0 eV. Six slower ones hadn't ended, and neither search can find a mechanism that wasn't among its routes.", "On our structures, mostly of non-metals, VASP's single points repeated 133 of r²SCAN+rVV10's barriers to 0.008 eV on average (1% of their mean size), and 159 reaction energies to 0.012 eV (1%). A finer k-mesh moved such values by under 0.01 eV on average (under 1%), and by 0.17 eV at most.", "Energies are electronic ones, extrapolated to no smearing, with no zero-point, thermal or entropy terms and no spin–orbit coupling. They hold for this slab and coverage, and the slab's size wasn't varied for this case."], "reacting_bonds": {"site_and_mechanism": "SiHCl₂ goes to the As atom and Cl to the Si atom", "bonds_to_form": ["Si159–As12", "Cl160–Si11"], "bonds_to_break": ["Si159–Cl160"]}, "outcome": "One saddle was found on the path.", "values": [{"quantity": "barrier", "definition": "The energy of the saddle less that of intermediate 1.", "eV": {"r²SCAN+rVV10": 0.94, "HSE06-D3(BJ)": 0.88, "rev-vdW-DF2": 0.87, "RPBE": 1.17, "ωB97M-V on a cluster": 1.03}, "agreement": "The slab's 3 methods with dispersion span 0.07 eV, or 7% of r²SCAN+rVV10's value.", "zero_point_term_to_add_eV": {"r²SCAN+rVV10": -0.01}}, {"quantity": "saddle's energy from the gas", "definition": "The energy of the saddle less that of the reactants apart. It's negative where the saddle lies below the gas's level.", "eV": {"r²SCAN+rVV10": 0.61, "HSE06-D3(BJ)": 0.37, "rev-vdW-DF2": 0.53, "RPBE": 1.4, "ωB97M-V on a cluster": 0.56}, "agreement": "The slab's 3 methods with dispersion agree on the sign, and span 0.24 eV, or 39% of r²SCAN+rVV10's value. RPBE, without dispersion, has the same sign as r²SCAN+rVV10.", "zero_point_term_to_add_eV": {"r²SCAN+rVV10": 0.0}}, {"quantity": "reverse barrier", "definition": "The energy of the saddle less that of the path's end.", "eV": {"r²SCAN+rVV10": 0.98, "HSE06-D3(BJ)": 1.0, "rev-vdW-DF2": 0.93, "RPBE": 0.91, "ωB97M-V on a cluster": null}, "agreement": "The slab's 3 methods with dispersion span 0.07 eV, or 7% of r²SCAN+rVV10's value.", "zero_point_term_to_add_eV": {"r²SCAN+rVV10": -0.01}}, {"quantity": "largest rise", "definition": "Each method's own largest rise from one state to a later one, between the reactants and the products, among the states that it calculated. In r²SCAN+rVV10 it's from intermediate 1 to the saddle.", "eV": {"r²SCAN+rVV10": 0.94, "HSE06-D3(BJ)": 0.88, "rev-vdW-DF2": 0.87, "RPBE": 1.4, "ωB97M-V on a cluster": 1.03}, "agreement": "The slab's 3 methods with dispersion span 0.07 eV, or 7% of r²SCAN+rVV10's value.", "zero_point_term_to_add_eV": {"r²SCAN+rVV10": -0.01}}, {"quantity": "adsorption energy", "definition": "The energy of intermediate 1 less that of the reactants apart. It's negative where the gas binds, before it reacts. Only places near the reacting sites were searched.", "eV": {"r²SCAN+rVV10": -0.33, "HSE06-D3(BJ)": -0.5, "rev-vdW-DF2": -0.33, "RPBE": 0.23, "ωB97M-V on a cluster": -0.46}, "agreement": "The slab's 3 methods with dispersion agree on the sign, and span 0.17 eV, or 52% of r²SCAN+rVV10's value. RPBE, without dispersion, has the opposite sign to r²SCAN+rVV10.", "zero_point_term_to_add_eV": {"r²SCAN+rVV10": 0.01}}, {"quantity": "reaction energy", "definition": "The energy of the path's end less that of the reactants apart. It's negative where the step releases energy. The product is the minimum in which this path ends, and may not be the lowest.", "eV": {"r²SCAN+rVV10": -0.37, "HSE06-D3(BJ)": -0.63, "rev-vdW-DF2": -0.39, "RPBE": 0.49, "ωB97M-V on a cluster": null}, "agreement": "The slab's 3 methods with dispersion agree on the sign, and span 0.26 eV, or 70% of r²SCAN+rVV10's value. RPBE, without dispersion, has the opposite sign to r²SCAN+rVV10.", "zero_point_term_to_add_eV": {"r²SCAN+rVV10": 0.01}}], "rate_constants": {"about": "log₁₀ of rates in s⁻¹ over one saddle at one site, by harmonic transition-state theory. Each takes its method's energies, and r²SCAN+rVV10's quantum vibrations of the atoms that the zero-point terms cover, with those under 50 cm⁻¹ raised to that. The spread is that of the methods with dispersion. It isn't the whole error, since tunnelling, other paths, anharmonic motion and the other atoms' entropy are left out. None is given where a barrier is too low for the theory, or from a molecule that the method binds by under 3kT. They haven't been checked against measurements, and aren't rates of growth or etching.", "tables": [{"of": "From the gas over the saddle. It's for a free site and an ideal gas at 1 Torr, and holds while adsorbed molecules mostly desorb again. None is given where they would mostly fill the site.", "rates": [{"celsius": 400, "log10_per_second": {"r²SCAN+rVV10": -3.8, "HSE06-D3(BJ)": -2.0, "rev-vdW-DF2": -3.2, "RPBE": -9.7, "ωB97M-V on a cluster": -3.5}, "spread_in_decades": 1.8}, {"celsius": 600, "log10_per_second": {"r²SCAN+rVV10": -2.5, "HSE06-D3(BJ)": -1.2, "rev-vdW-DF2": -2.1, "RPBE": -7.1, "ωB97M-V on a cluster": -2.3}, "spread_in_decades": 1.3}, {"celsius": 800, "log10_per_second": {"r²SCAN+rVV10": -1.7, "HSE06-D3(BJ)": -0.6, "rev-vdW-DF2": -1.4, "RPBE": -5.4, "ωB97M-V on a cluster": -1.5}, "spread_in_decades": 1.1}, {"celsius": 1000, "log10_per_second": {"r²SCAN+rVV10": -1.1, "HSE06-D3(BJ)": -0.2, "rev-vdW-DF2": -0.8, "RPBE": -4.3, "ωB97M-V on a cluster": -0.9}, "spread_in_decades": 0.9}]}, {"of": "From intermediate 1 over the saddle. The molecule can desorb instead, so this doesn't rank gases by how readily they react.", "rates": [{"celsius": 400, "log10_per_second": {"r²SCAN+rVV10": 5.1, "HSE06-D3(BJ)": 5.6, "rev-vdW-DF2": 5.7, "RPBE": null, "ωB97M-V on a cluster": 4.5}, "spread_in_decades": 1.2}, {"celsius": 600, "log10_per_second": {"r²SCAN+rVV10": 6.7, "HSE06-D3(BJ)": 7.1, "rev-vdW-DF2": 7.1, "RPBE": null, "ωB97M-V on a cluster": 6.2}, "spread_in_decades": 0.9}, {"celsius": 800, "log10_per_second": {"r²SCAN+rVV10": 7.7, "HSE06-D3(BJ)": 8.0, "rev-vdW-DF2": 8.1, "RPBE": null, "ωB97M-V on a cluster": 7.3}, "spread_in_decades": 0.8}, {"celsius": 1000, "log10_per_second": {"r²SCAN+rVV10": null, "HSE06-D3(BJ)": 8.7, "rev-vdW-DF2": null, "RPBE": null, "ωB97M-V on a cluster": 8.1}}]}, {"of": "Backwards from the path's end over the saddle.", "rates": [{"celsius": 400, "log10_per_second": {"r²SCAN+rVV10": 5.1, "HSE06-D3(BJ)": 4.9, "rev-vdW-DF2": 5.5, "RPBE": 5.6}, "spread_in_decades": 0.6}, {"celsius": 600, "log10_per_second": {"r²SCAN+rVV10": 6.8, "HSE06-D3(BJ)": 6.6, "rev-vdW-DF2": 7.1, "RPBE": 7.2}, "spread_in_decades": 0.5}, {"celsius": 800, "log10_per_second": {"r²SCAN+rVV10": 7.8, "HSE06-D3(BJ)": 7.7, "rev-vdW-DF2": 8.0, "RPBE": 8.1}, "spread_in_decades": 0.3}, {"celsius": 1000, "log10_per_second": {"r²SCAN+rVV10": 8.5, "HSE06-D3(BJ)": 8.4, "rev-vdW-DF2": 8.7, "RPBE": 8.8}, "spread_in_decades": 0.3}]}]}, "notes": ["Where two minima follow each other on the path, the saddle between them wasn't located. They can differ in conformation or in bonding.", "HSE06-D3(BJ)'s values, and those on a cluster that build on them, are less sure, since the program warned of the path's end (gap may close).", "ωB97M-V on a cluster gave no energy for the path's end. A closed shell or a doublet on the cluster can't stand for the slab's spin."], "states": {"about": "All of these are r²SCAN+rVV10's, unless a key names another method. An atom's number is its place in the cell, and a bonded neighbour is any atom within about 1.3 times the sum of the covalent radii, which at a saddle can be a mere contact. Energies count from the surface before the step, with any arriving gas far away. An imaginary wavenumber is from DFT's curvature along a direction that the optimiser's model gave, so its size is a lower limit. Stiff vibrations are the harmonic ones above 1300 cm⁻¹, of the atoms around the reacting bonds alone. Bader's charges are left out where their basins were doubtful, and on a slab with covalent bonds between like atoms, where their signs can mislead. Löwdin's are on another scale, and are too positive by the electrons that their orbitals miss, as their mean shows. Atoms' moments are Hirshfeld's. A slab's gap and edges are those of the whole thin slab at its k-points, surface states and underside included, so they aren't the material's own. Those points omit Γ, so they can overstate even the slab's gap, and serve only to compare states. Where a molecule has no bound empty level, its LUMO is a state of its box. The dipole is the whole cell's, and is positive where its positive end is on top.", "in_order": [{"state": "the surface before the step", "is": "a minimum", "bonded_neighbours_Å": {"Si11": "Si23 2.35, Si27 2.35, As12 2.45", "As12": "Si24 2.42, Si28 2.42, Si11 2.45"}, "loewdin_charges_e": {"Si11": 0.1, "As12": -0.12, "mean of all atoms": 0.04}, "moments_muB": {"cell": 1.0, "Si11": 0.59}, "gap_eV": {"r²SCAN+rVV10": 1.23, "HSE06-D3(BJ)": 1.54}, "band_edges_from_the_vacuum_eV": {"r²SCAN+rVV10": {"highest_filled": -5.07, "lowest_empty": -3.83}, "HSE06-D3(BJ)": {"highest_filled": -5.24, "lowest_empty": -3.69}}, "dipole_e_Å": 0.14}, {"state": "the arriving gas", "is": "a molecule of SiHCl₃", "lengths_Å": {"Si159–Cl160": 2.03}, "stiff_vibrations_per_cm": [2303], "bonded_neighbours_Å": {"Si159": "H163 1.47, Cl162 2.03, Cl160 2.03, Cl161 2.03", "Cl160": "Si159 2.03"}, "loewdin_charges_e": {"Si159": 1.09, "Cl160": -0.22, "mean of all atoms": 0.07}, "homo_lumo_gap_eV": {"r²SCAN+rVV10": 7.45, "HSE06-D3(BJ)": 8.21}}, {"state": "the path's start", "is": "a minimum", "energy_eV": -0.32, "lengths_Å": {"Si159–As12": 4.5, "Cl160–Si11": 3.81, "Si159–Cl160": 2.04}}, {"state": "intermediate 1", "is": "a minimum", "energy_eV": -0.33, "lengths_Å": {"Si159–As12": 3.74, "Cl160–Si11": 5.15, "Si159–Cl160": 2.03}, "stiff_vibrations_per_cm": [2283], "bonded_neighbours_Å": {"Si11": "Si23 2.34, Si27 2.34, As12 2.44", "As12": "Si28 2.41, Si24 2.42, Si11 2.44", "Si159": "H163 1.47, Cl160 2.03, Cl161 2.03, Cl162 2.03", "Cl160": "Si159 2.03"}, "loewdin_charges_e": {"Si11": 0.1, "As12": -0.13, "Si159": 1.06, "Cl160": -0.21, "mean of all atoms": 0.04}, "moments_muB": {"cell": 1.0, "Si11": 0.59}, "gap_eV": {"r²SCAN+rVV10": 1.23, "HSE06-D3(BJ)": 1.55}, "dipole_e_Å": 0.0}, {"state": "the saddle", "is": "a saddle", "energy_eV": 0.61, "lengths_Å": {"Si159–As12": 2.4, "Cl160–Si11": 2.89, "Si159–Cl160": 2.48}, "angles_deg": {"Cl160–Si159–As12": 78, "Si159–Cl160–Si11": 91}, "imaginary_wavenumber_per_cm": 85, "stiff_vibrations_per_cm": [2097], "bonded_neighbours_Å": {"Si11": "Si23 2.35, Si27 2.37, As12 2.43", "As12": "Si28 2.39, Si159 2.40, Si24 2.41, Si11 2.43", "Si159": "H163 1.50, Cl161 2.06, Cl162 2.06, Cl160 2.48, As12 2.40", "Cl160": "Si159 2.48"}, "loewdin_charges_e": {"Si11": 0.16, "As12": 0.04, "Si159": 0.87, "Cl160": -0.37, "mean of all atoms": 0.04}, "moments_muB": {"cell": 1.0, "Si11": 0.52, "Cl160": 0.11}, "gap_eV": {"r²SCAN+rVV10": 1.12, "HSE06-D3(BJ)": 1.45}, "dipole_e_Å": -0.46}, {"state": "intermediate 2", "is": "a minimum", "energy_eV": -0.33, "lengths_Å": {"Si159–As12": 2.35, "Cl160–Si11": 2.08, "Si159–Cl160": 4.36}}, {"state": "the path's end", "is": "a minimum", "energy_eV": -0.37, "lengths_Å": {"Si159–As12": 2.35, "Cl160–Si11": 2.09, "Si159–Cl160": 3.69}, "stiff_vibrations_per_cm": [2262], "bonded_neighbours_Å": {"Si11": "Cl160 2.09, Si27 2.33, Si23 2.33, As12 2.45", "As12": "Si159 2.35, Si28 2.42, Si11 2.45, Si24 2.47", "Si159": "H163 1.47, Cl161 2.04, Cl162 2.04, As12 2.35", "Cl160": "Si11 2.09"}, "loewdin_charges_e": {"Si11": 0.43, "As12": -0.05, "Si159": 0.87, "Cl160": -0.24, "mean of all atoms": 0.04}, "moments_muB": {"cell": 1.0, "Si24": 0.11}, "gap_eV": {"r²SCAN+rVV10": 0.17, "HSE06-D3(BJ)": 0.34}, "dipole_e_Å": 0.21}]}, "structures": {"about": "Positions in Å of the reacting groups and the atoms that hold them, with the vacuum along +z. The slab is periodic in its plane, so two bonded atoms may be printed a cell apart. The minima and saddles are r²SCAN+rVV10's.", "the path's start": "Si11 8.51 7.68 14.87; As12 10.93 7.69 15.19; Si23 7.80 5.75 13.75; Si24 11.40 5.80 13.75; Si27 7.80 9.63 13.77; Si28 11.40 9.57 13.75; Si159 7.89 9.00 18.23; Cl160 6.06 9.19 17.36; Cl161 7.96 10.20 19.87; Cl162 8.19 7.07 18.77; H163 8.94 9.41 17.29", "the saddle": "Si11 8.38 7.66 15.01; As12 10.81 7.72 14.90; Si23 7.80 5.74 13.79; Si24 11.41 5.71 13.73; Si27 7.80 9.61 13.78; Si28 11.44 9.68 13.69; Si159 11.53 7.75 17.19; Cl160 9.52 6.29 17.28; Cl161 10.55 9.08 18.42; Cl162 12.60 6.18 17.99; H163 12.70 8.61 16.87", "the path's end": "Si11 8.31 7.70 14.85; As12 10.76 7.72 14.85; Si23 7.80 5.72 13.74; Si24 11.44 5.63 13.73; Si27 7.79 9.66 13.72; Si28 11.40 9.74 13.69; Si159 11.29 8.11 17.11; Cl160 7.64 7.68 16.83; Cl161 11.20 6.38 18.17; Cl162 13.17 8.89 17.20; H163 10.36 9.09 17.70"}, "run_times": ["relaxations with the learned potential PET-MAD and D3(BJ) (158 atoms): 39 s on 8 vCPUs (AMD EPYC).", "search for the step's paths with the learned potential PET-MAD and D3(BJ) (163 atoms): 2,321 s on 16 vCPUs (AMD EPYC).", "r²SCAN+rVV10 relaxation in our DFT code, with the learned potential PET-MAD choosing the steps, 4 runs (158 to 163 atoms): 383 to 1,010 s each on 16 vCPUs (AMD EPYC, Intel Xeon).", "r²SCAN+rVV10 single point in our DFT code, with a search for lower electronic states, 9 runs (158 to 163 atoms): 205 to 384 s each on 16 vCPUs (AMD EPYC, Intel Xeon).", "r²SCAN+rVV10 relaxation of a molecule in our DFT code, with the learned potential PET-MAD choosing the steps (5 atoms): 15 s on 8 vCPUs (AMD EPYC).", "r²SCAN+rVV10 single point of a molecule in our DFT code, with a search for lower electronic states (5 atoms): 18 s on 8 vCPUs (AMD EPYC).", "r²SCAN+rVV10 search for saddles and their ends in our DFT code, with the learned potential PET-MAD choosing the steps (163 atoms): 7,391 s on 16 vCPUs (AMD EPYC).", "rev-vdW-DF2 single point of a molecule in our DFT code, with a search for lower electronic states (5 atoms): 12 s on 8 vCPUs (AMD EPYC).", "RPBE single point of a molecule in our DFT code, with a search for lower electronic states (5 atoms): 7 s on 8 vCPUs (AMD EPYC).", "HSE06-D3(BJ) single point of a molecule in our DFT code, with a search for lower electronic states (5 atoms): 16 s on 8 vCPUs (AMD EPYC).", "rev-vdW-DF2 single point in our DFT code, with a search for lower electronic states (158 atoms): 167 s on 16 vCPUs (AMD EPYC).", "RPBE single point in our DFT code, with a search for lower electronic states (158 atoms): 132 s on 16 vCPUs (AMD EPYC).", "HSE06-D3(BJ) single point in our DFT code, with a search for lower electronic states (158 atoms): 25 s on one H200.", "rev-vdW-DF2 single points on 3 structures in our DFT code, with a search for lower electronic states (163 atoms): 555 s on 16 vCPUs (AMD EPYC).", "RPBE single points on 3 structures in our DFT code, with a search for lower electronic states (163 atoms): 535 s on 16 vCPUs (AMD EPYC).", "HSE06-D3(BJ) single points on 3 structures in our DFT code, with a search for lower electronic states (163 atoms): 71 s on one H200.", "r²SCAN+rVV10 force constants by finite differences in our DFT code, 4 runs (158 to 163 atoms): 1,217 to 3,463 s each on 16 vCPUs (AMD EPYC, Intel Xeon).", "r²SCAN+rVV10 force constants by finite differences in our DFT code (5 atoms): 65 s on 8 vCPUs (AMD EPYC).", "single points of a molecule or a capped cluster in HSE06-D3(BJ), ωB97M-V, r²SCAN+rVV10, in a triple-zeta basis, in our DFT code, 4 runs (5 to 26 atoms): 5 to 158 s each on 8 vCPUs (AMD EPYC, Intel Xeon)."]}